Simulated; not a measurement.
{"formula": "BiScS3", "space_group": "P2_1/m", "property": "Seebeck coefficient against doping and temperature", "of": {"carriers": "holes"}, "method": {"name": "Boltzmann equation at a constant relaxation time, on HSE06's bands with spin–orbit coupling, as our own script fitted them to its levels and r²SCAN's", "program": "The DFT code and BoltzTraP2 26.3.1", "known_error": "In our only tests with gaps over 1 eV in r²SCAN, on three oxides and TiCoSb, whose gaps reach 2.2 eV, it fell short of all 14 measured coefficients, typically by a third. Our checks add no k-points between the lines that a note describes, so a value can occasionally be off by several times what they show, above all where many bands cross near an edge, as in a supercell."}, "notes": ["Each mass is that of one parabolic band with as many holes and the same conductivity or Seebeck coefficient.", "The values without an axis are for grains of all orientations side by side. In so low a symmetry the axes are the conductivity's principal ones, which are found anew at each doping and temperature.", "While one sign of carrier conducts, the coefficient depends on how the relaxation time changes with energy, and not on its length. The second set of values has scattering in proportion to the density of states, which in doped crystals missed measurements by more, nearly always falling short, and sometimes had the wrong sign.", "The highest power factor is sought among the dopings of 10¹⁷ to 10²¹ per cm³ that give the coefficient the carriers' own sign, and leave the Fermi level within 0.5 eV of the gap.", "Doping only moves the Fermi level in the static crystal's bands, which is crude at 10²¹ per cm³. Phonon drag and polarons are left out, and whether the crystal can be so doped or so heated isn't calculated.", "The remaining notes are on the crystal's structure and ground state.", "Without spin–orbit coupling, the gap in r²SCAN+rVV10 of a compound of Pb, Bi or Po can be far wider than the real one, as it is in PbTe and Bi₂Te₃.", "With spin–orbit coupling a gap in r²SCAN+rVV10 is usually too narrow, so it needn't be nearer the real one than the gap without."], "values": {"net_doping_per_cm3": [1e+18, 1e+19, 1e+20, 1e+21], "seebeck_coefficient_microvolt_per_K": {"300 K": [508, 313, 137, 21], "600 K": [592, 394, 202, 44], "900 K": [635, 438, 242, 72]}, "seebeck_coefficient_with_scattering_by_density_of_states_microvolt_per_K": {"300 K": [450, 257, 102, -13], "600 K": [547, 350, 164, -4], "900 K": [591, 394, 199, 17]}, "seebeck_coefficient_by_axis_microvolt_per_K": {"best conducting": {"300 K": [510, 314, 136, 0], "600 K": [584, 386, 191, 8], "900 K": [617, 419, 221, 111]}, "second": {"300 K": [521, 326, 151, 41], "600 K": [617, 420, 228, 78], "900 K": [670, 473, 278, 27]}, "third": {"300 K": [490, 295, 120, 30], "600 K": [581, 383, 195, 50], "900 K": [633, 436, 243, 79]}}, "conductivity_over_relaxation_time_1e18_per_ohm_m_s": {"300 K": [0.045, 0.45, 4.2, 28], "600 K": [0.04, 0.4, 3.8, 26], "900 K": [0.035, 0.35, 3.4, 23]}, "conductivity_over_relaxation_time_by_axis_1e18_per_ohm_m_s": {"best conducting": {"300 K": [0.079, 0.78, 7.5, 36], "600 K": [0.068, 0.68, 6.5, 32], "900 K": [0.056, 0.56, 5.3, 30]}, "second": {"300 K": [0.03, 0.3, 3.0, 33], "600 K": [0.031, 0.31, 3.1, 32], "900 K": [0.031, 0.31, 3.1, 27]}, "third": {"300 K": [0.027, 0.26, 2.2, 15], "600 K": [0.021, 0.2, 1.9, 13], "900 K": [0.017, 0.17, 1.7, 12]}}, "undoped_seebeck_coefficient_microvolt_per_K": {"600 K": 66, "900 K": 43}, "undoped_seebeck_coefficient_with_scattering_by_density_of_states_microvolt_per_K": {"600 K": 157, "900 K": 86}, "undoped_seebeck_coefficient_by_axis_microvolt_per_K": {"best conducting": {"600 K": 180, "900 K": 101}, "second": {"600 K": -378, "900 K": -213}, "third": {"600 K": 1167, "900 K": 850}}, "undoped_conductivity_over_relaxation_time_1e18_per_ohm_m_s": {"600 K": 1e-05, "900 K": 0.0015}, "undoped_conductivity_over_relaxation_time_by_axis_1e18_per_ohm_m_s": {"best conducting": {"600 K": 1.6e-05, "900 K": 0.0023}, "second": {"600 K": 1.2e-05, "900 K": 0.0019}, "third": {"600 K": 3e-06, "900 K": 0.00043}}, "undoped_carriers_of_each_sign_per_cm3": {"600 K": 130000000000000.0, "900 K": 2.3e+16}, "fermi_level_below_the_valence_band_top_eV": {"300 K": [-0.09, -0.02, 0.06, 0.29], "600 K": [-0.23, -0.11, 0.02, 0.28], "900 K": [-0.4, -0.22, -0.03, 0.26]}, "conductivity_mass_in_electron_masses": {"300 K": [0.62, 0.63, 0.67, 1.0], "600 K": [0.7, 0.71, 0.73, 1.1], "900 K": [0.81, 0.81, 0.84, 1.2]}, "seebeck_mass_in_electron_masses": {"300 K": [1.1, 1.1, 1.2, 0.71], "600 K": [1.1, 1.1, 1.0, 0.74], "900 K": [1.0, 1.0, 0.99, 0.83]}, "highest_power_factor_over_relaxation_time_1e10_W_per_m_K2_s": {"300 K": 7.9, "600 K": 16, "900 K": 22}, "doping_at_that_power_factor_per_cm3": {"300 K": 9e+19, "600 K": 2e+20, "900 K": 2e+20}, "seebeck_coefficient_at_that_power_factor_microvolt_per_K": {"300 K": 147, "600 K": 168, "900 K": 174}, "gap_of_these_bands_eV": 1.39}, "structure": {"cell": {"a": 6.365, "b": 3.831, "c": 10.6, "beta": 103.85}, "sites": [["Bi", "2e", 0.1316, 0.25, 0.1599], ["Sc", "2e", 0.2622, 0.25, 0.5174], ["S", "2e", 0.5184, 0.25, 0.3557], ["S", "2e", 0.7262, 0.25, 0.9698], ["S", "2e", 0.9536, 0.25, 0.6301]], "relaxed_in": "r²SCAN+rVV10", "starting_structure": "a calculated one from the Alexandria database"}, "ground_state": {"method": "r²SCAN+rVV10", "program": "dft", "energy_above_hull_meV_per_atom": 50, "magnetic_order": "none"}, "notes_on_the_results": {"notes": ["The bands are r²SCAN's, corrected by a fit to HSE06's own levels at 47 k-points. Near the edges the fit misses a point that is left out of it by about 3 meV, on average.", "The bands have a gap of 1.39 eV, against a gap of 1.06 eV in r²SCAN with spin–orbit coupling.", "Within 0.3 eV of their top, the valence bands have maxima at a point near k = (0.2, 0, 0.33) (2 valleys). Here k is in the reciprocal axes of the conventional cell. Valleys with a barrier of under 15 meV between them count as one. Where two bands cross, the interpolation can make the crossing look like a valley.", "The sums count the calculated bands' states within 1.2 eV of the band edges, with BoltzTraP2's limit on the Fermi function's argument (fd._FD_XMAX) set to 60. For the second set, our script finds the mean squared velocity at each energy in bins of 0.005 meV, on up to eight randomly shifted k-meshes.", "BoltzTraP2 interpolated the bands from 758 k-points that symmetry leaves distinct, and misses further points near the edges by about 1 meV. The crystal's lattice planes lie up to 10.3 Å apart, so each k-point near a band edge was put on a line of 12 across the zone, at right angles to those planes. As a check, the sums were repeated with lines of half as many, and with a Fourier series that is smoother from one line to the next, each time with other random shifts. That changes the given tables of Seebeck coefficients and conductivities by 1% or less, with a coefficient's size taken as at least 86 μV/K and at most 500.", "The undoped values hang on the gap, and the coefficient above all on the assumption that electrons and holes have the same relaxation time. At 600 and 900 K they hold only for a perfect crystal, since a real one's defects can outnumber so few carriers. At 300 K so few carriers cross the gap that they aren't given."]}, "run_times": {"this_property": ["r²SCAN single point, 2 runs (10 atoms): 9 s (36 k-points) and 20 s (150 k-points) on 4 vCPUs (AMD EPYC).", "r²SCAN single point with band energies (10 atoms, 36 k-points, bands at 101 k-points): 8 s on 16 vCPUs (AMD EPYC).", "r²SCAN single point with band energies, 2 runs (10 atoms, 36 k-points): 10 s (bands at 24 k-points) and 13 s (bands at 10 k-points) on 4 vCPUs (AMD EPYC).", "r²SCAN+SOC single point with band energies, 8 runs (10 atoms, 36 k-points): from 13 s (bands at 8 k-points) to 87 s (bands at 133 k-points) on 16 vCPUs, summing to 6.5 min.", "Gaussian-process model of a hybrid's correction to the bands, 3 runs: 2 to 3 s each on 4 vCPUs (AMD EPYC), summing to 8 s.", "HSE06+SOC single point with band energies, 2 runs (10 atoms, 18 k-points, light settings): 2.4 min (bands at 22 k-points) and 2.4 min (bands at 17 k-points) on 16 vCPUs (AMD EPYC).", "BoltzTraP2, band interpolation and Boltzmann transport, 3 runs (10 atoms, 7 bands): from 10 s (758 irreducible k-points) to 11 s (668 irreducible k-points) on 4 vCPUs (Intel Xeon), summing to 31 s.", "BoltzTraP2, band interpolation and search for valleys (10 atoms, 7 bands, 365 irreducible k-points): 3 s on 4 vCPUs (Intel Xeon).", "Together these used 3.2 vCPU-hours."]}}